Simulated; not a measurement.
{"step": "N2* → 2 N*", "covered_by": "O*, 12 in the cell, or 10.7 a nm²", "face": "Mo(110)", "about": "Part of a network of reactions for the thermal atomic layer deposition of Mo on itself. The slab was cut from the crystal at rev-vdW-DF2's lattice (a = 3.149 Å), and is 6.7 Å thick, with its lowest 50% of atoms held. In rev-vdW-DF2's tests of this slab with Cl, CO and an adatom, a finer k-mesh than the energies' moved an energy of adsorption by up to 0.03 eV (1.5%), a wider cell (where the site was the same) by 0.02 eV (0.8%), and more held layers by 0.02 eV (0.9%), where the percentages are of those energies' mean size. ", "method": "Plane-wave PAW DFT in our DFT code. rev-vdW-DF2 made the structures and vibrations, from starts that learned potentials proposed, and r²SCAN+rVV10, optB88-vdW and RPBE are single points on those structures. optB88-vdW is close kin to rev-vdW-DF2, so their agreement shows little. RPBE has no dispersion, so it binds large fragments too weakly, to the slab and to each other. A star marks what is adsorbed. Energies are electronic, with no zero-point energy unless they say so. PET-MAD ran with D3 dispersion. The slab is Mo64, with its lowest 32 atoms held, in a cell of 1.12 nm² by 22.5 Å, with a dipole correction. Its k-mesh is 2×2 shifted for structures and 3×3 for energies, which are extrapolated from a Gaussian smearing of 0.2 eV. Each energy had a search for lower electronic states. rev-vdW-DF2's also tested for a magnet, and the other methods have spin only where it found one. In a bond or a structure the slab's atoms are marked (s) and the layer's (l), and z is from the slab's highest atom under the layer alone. Atoms count as bonded within 1.22 times the sum of their covalent radii plus 0.1 Å, and hollows of different stacking aren't told apart. Wavenumbers are with the slab held still, so by the reduced mass the stretch of a bond to one of its atoms is too low, by up to about half where that atom is much the lighter. The layer is held still too, so the stretch of a heavy atom's bond to one of its light atoms can be several times too low. The layer's copies are spectators, and whatever the equation names is added to them. Every structure has that same count, which stay whole on the slab but are arranged anew, and its energy is taken against the layer alone, as its own search arranged it, which needn't be the lowest way. What is added can squeeze the spectators into the rest of a small cell, which can cost more than on a wide face at this coverage. Only a metal atom that is added, bare or in a complex, may bond to spectators, and not if one of its ligands is their like. Any other bond to one counts as another species, and so as another step. Whether such a layer would form, or last at a process's temperature, isn't tested here. Each reactant and product is at its lowest found, in a cell of its own with the whole layer.", "the_layer_alone_in_rev-vdW-DF2": {"copies_by_their_bonds": {"O to 3 Mo": 11, "O to 4 Mo": 1}}, "search": "The learned potential PET-MAD began 18 scans and 40 guesses with the bonds half made, tried tops in 112 further arrangements of the spectators, and refined the lowest. Another search began from a low pose of N2* that DFT had relaxed, and DFT also tried pulling that apart. DFT tried only the lowest few paths, and a lower one may exist. Moves between sites, of the spectators too, are taken to be faster than the step.", "known_errors": ["Against 15 barriers of small molecules on Ru, Rh, Ir and NiAl, derived from measurements (three are those of functionals that match molecular beams, one of them RPBE), the mean absolute error was 0.41 eV (46% of the mean size) in rev-vdW-DF2, 0.50 (55%) in r²SCAN+rVV10, 0.35 (39%) in optB88-vdW and 0.16 (18%) in RPBE. On average rev-vdW-DF2 put the 7 from the gas 0.56 eV (77%) too low, the 5 splittings on the surface 0.29 eV (31%) too low and the 3 recombinations 0.28 eV (22%) too high. In rev-vdW-DF2, 29 differences between them of over 0.2 eV (0.87 on average) were 58% off, and 86% had the right sign. So rev-vdW-DF2 missed our pass mark (0.2 eV and 25%, with differences under 50% off and 85% right in sign). RPBE met it. Trends between faces are barely tested. No measured case had a halogen, a precursor or a large ligand, or was on Mo or a silicide.", "That check is of clean faces. Among spectators only two values were checked, water's binding among O on Ru and CO's barrier to burning among O on Rh (with 0.44 of a layer, against the measured 0.5), and the mean absolute error was 0.18 eV (20% of the mean size) in rev-vdW-DF2, 0.33 (37%) in r²SCAN+rVV10, 0.18 (21%) in optB88-vdW and 0.27 (30%) in RPBE. These are too few for a pass.", "A lower arrangement may exist. A fragment that is no step's reactant has seldom had such a start.", "Of 161 random states and tops on covered faces, a search twice as long from another seed found one lower by over 0.1 eV for 29 (18%), by 1.12 eV at most, and only a higher one for 25. It found one for 1 of the 2 that had none.", "In 14 random cases with no spin in the narrower cells, VASP's r²SCAN+rVV10 gave the saddles' heights over their two ends within 0.008 eV of this program's on average (1.0% of their mean size), and 0.04 eV at worst."], "outcome": "The top is a saddle that was converged on DFT's forces, with a negative curvature along its mode. DFT relaxations from its two sides gave the structures before and after it. Those could stop at 0.05 eV/Å, so either may be a shelf and no true minimum.", "top_above_the_reactants_eV": {"covered": {"r²SCAN+rVV10": 1.19, "optB88-vdW": 1.31, "RPBE": 1.85}, "clean": {"rev-vdW-DF2": 0.62, "r²SCAN+rVV10": 0.69, "optB88-vdW": 0.56, "RPBE": 0.59}}, "top_above_the_free_molecule_eV": {"covered": {"r²SCAN+rVV10": 0.47, "optB88-vdW": 0.64, "RPBE": 1.6, "signs": "agree"}, "clean": {"rev-vdW-DF2": -0.99, "r²SCAN+rVV10": -1.11, "optB88-vdW": -0.94, "RPBE": -0.19}}, "top_above_the_products_eV": {"covered": {"rev-vdW-DF2": 3.69, "r²SCAN+rVV10": 3.93, "optB88-vdW": 3.57, "RPBE": 3.51, "range": "0.42 eV, 11% of their mean size (0.36 eV without RPBE)"}, "clean": {"rev-vdW-DF2": 2.59, "r²SCAN+rVV10": 2.78, "optB88-vdW": 2.63, "RPBE": 2.6}}, "reaction_energy_eV": {"covered": {"rev-vdW-DF2": -2.53, "r²SCAN+rVV10": -2.74, "optB88-vdW": -2.26, "RPBE": -1.66, "range": "1.08 eV, 47% of their mean size (0.48 eV without RPBE)", "signs": "agree"}, "clean": {"rev-vdW-DF2": -1.97, "r²SCAN+rVV10": -2.1, "optB88-vdW": -2.07, "RPBE": -2.01}}, "rise_of_the_top_from_the_clean_face_eV": {"r²SCAN+rVV10": 1.58, "optB88-vdW": 1.58, "RPBE": 1.79, "signs": "agree"}, "rates": {"about": "By transition-state theory, at kT/h over the highest in free energy of the top and the two sides, with no tunnelling, diffusion or count of equivalent paths. Where two fragments meet, a constant is per site, and is to be multiplied by both coverages. The adsorbate's atoms vibrate harmonically on a rigid slab, with imaginary modes and those under 50 cm⁻¹ raised to that, which understates the entropy of what is loosely bound. They leave out the layer's own vibrations and the entropy of its arrangements.", "°C": [200, 300, 400], "forward": {"rev-vdW-DF2_zero_point_change_to_the_top_eV": -0.06, "rev-vdW-DF2_prefactor_over_the_top_at_300_°C_per_s": "3.6e+11", "log10_rate_constant_per_s": {"rev-vdW-DF2": [-0.2, 1.9, 3.3], "r²SCAN+rVV10": [-0.4, 1.7, 3.1], "optB88-vdW": [-1.8, 0.6, 2.2], "RPBE": [-7.5, -4.2, -1.9], "range": [7.3, 6.1, 5.2], "range_without_RPBE": [1.6, 1.3, 1.1]}}, "backward": {"rev-vdW-DF2_zero_point_change_to_the_top_eV": -0.04, "rev-vdW-DF2_prefactor_over_the_top_at_300_°C_per_s": "7.2e+12", "log10_rate_constant_per_s": {"rev-vdW-DF2": [-26.1, -19.2, -14.4], "r²SCAN+rVV10": [-28.6, -21.3, -16.2], "optB88-vdW": [-24.8, -18.2, -13.5], "RPBE": [-24.2, -17.7, -13.1], "range": [4.4, 3.6, 3.1], "range_without_RPBE": [3.8, 3.1, 2.7]}}, "from_the_gas": {"about": "Of an ideal gas that is trapped at every collision, and then either leaves or takes this step, on 15 sites a nm². It assumes a free way to where the path begins, which may be a ready hole in the layer, so the real chance may be orders of magnitude lower.", "collisions_per_site_and_s_at_10_Pa": [15000.0, 14000.0, 13000.0], "log10_chance_per_collision_if_the_way_in_is_free": {"rev-vdW-DF2": [-8.7, -7.7, -7.1], "r²SCAN+rVV10": [-8.5, -7.6, -6.9], "optB88-vdW": [-10.4, -9.1, -8.2], "RPBE": [-20.5, -17.5, -15.4], "range": [12.0, 9.9, 8.5], "range_without_RPBE": [1.9, 1.5, 1.3]}}}, "in_rev-vdW-DF2": {"apart": {"N2*": "N to 1 Mo", "N*": "N to 5 Mo"}, "along_the_path": {"before": {"eV_against_the_top_on_the_structures_mesh": -0.66, "parting_N1–N2_Å": 1.31, "bonded": "N to 2 Mo; N to 4 Mo"}, "top": {"eV_against_the_top_on_the_structures_mesh": 0.0, "parting_N1–N2_Å": 1.71, "bonded": "N to 3 Mo; N to 4 Mo"}, "after": {"eV_against_the_top_on_the_structures_mesh": -2.47, "parting_N1–N2_Å": 2.58, "bonded": "N to 3 Mo; N to 5 Mo"}}, "at_the_top": {"bonds_to_the_slab_Å": {"N1–Mo(s)": [2.0, 2.04, 2.58], "N2–Mo(s)": [2.01, 2.04, 2.08, 2.22]}, "own_bonds_Å": {"N1–N2": 1.71}, "bader_charge_e": -1.74, "bader_charges_e": {"N1": -0.71, "N2": -1.03}, "work_function_eV": {"the_layer_alone": 5.94, "with_it": 6.17}, "wavenumbers_cm-1": "549i 220 385 435 528 618", "to_the_nearest_spectators_Å": ["N1–O(l) 2.84", "N2–O(l) 2.87", "N1–O(l) 3.02"], "structure_Å": "N1 0.00 0.00 1.25; N2 -0.08 1.56 0.55; Mo(s) -1.58 0.33 0.00; Mo(s) -0.21 -2.20 -0.08; Mo(s) 1.45 0.38 -0.07; Mo(s) -1.59 3.02 -0.15; Mo(s) 1.17 3.08 -0.11; O(l) 2.77 -0.60 1.07; O(l) -2.92 1.86 0.93; O(l) -2.94 -0.68 1.10"}}, "run_times": ["a search for a fragment's layers with the learned potential PET-MAD (89 atoms): 1,288 s on 16 vCPUs (AMD EPYC).", "anneals by molecular dynamics, and relaxations with a learned potential, and not DFT (76 atoms): 125 s on one shared H100.", "relaxations with a learned potential, and not DFT (76 atoms): 2 s on one shared H100.", "rev-vdW-DF2 relaxation of a slab in our DFT code, 5 runs (76 atoms): 40 to 183 s each on 16 vCPUs (AMD EPYC, Intel Xeon).", "rev-vdW-DF2 single point on a slab in our DFT code, with a search for lower electronic states, 3 runs (76 to 78 atoms): 17 to 671 s each on 16 vCPUs (AMD EPYC, Intel Xeon).", "a search for a fragment's poses with the learned potential PET-MAD (66 atoms): 85 s on 16 vCPUs (AMD EPYC).", "a search for a step's saddles with the learned potential PET-MAD, 3 runs (66 to 78 atoms): 155 to 1,532 s each on 16 vCPUs (AMD EPYC, Intel Xeon).", "a search for a fragment's poses among spectators with the learned potential PET-MAD (78 atoms): 199 s on 16 vCPUs (AMD EPYC).", "rev-vdW-DF2 search for a saddle and its ends in our DFT code, with the learned potential PET-MAD choosing the steps, 3 runs (78 atoms): 672 to 1,076 s each on 16 vCPUs (AMD EPYC, Intel Xeon).", "r²SCAN+rVV10 single point on a slab in our DFT code, with a search for lower electronic states, 2 runs (76 to 78 atoms): 117 to 216 s each on 16 vCPUs (AMD EPYC).", "optB88-vdW single point on a slab in our DFT code, with a search for lower electronic states, 2 runs (76 to 78 atoms): 35 to 61 s each on 16 vCPUs (AMD EPYC).", "RPBE single point on a slab in our DFT code, with a search for lower electronic states, 2 runs (76 to 78 atoms): 31 to 38 s each on 16 vCPUs (AMD EPYC).", "rev-vdW-DF2 force constants of an adsorbate by finite differences in our DFT code (78 atoms): 229 s on 16 vCPUs (Intel Xeon)."]}